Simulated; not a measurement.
{"formula": "Cr3CoIr12", "space_group": "P4/mmm", "property": "relaxed structure and formation energy", "method": {"name": "r²SCAN", "program": "dft", "known_error": "On magnetic metals in our tests, it missed measured formation enthalpies by 0.08 eV per atom and volumes by 2% on average. Its competing phases and elements may have used any of our builds. Put on one zero, their energies agreed within 0.13 meV per atom in nine of ten, but about one magnetic run in fifty ended in another state."}, "notes": ["A learned potential took the relaxation's first steps, and DFT finished it. No distortion of lower symmetry was looked for, except any that an order of spins or orbitals brings, so the crystal may be unstable against one.", "The values with spin–orbit coupling rest on a further run, with no atom moved and the spins started along c. All the others leave it out.", "The hull is built from a list of measured and predicted phases of these elements, in the same method. Most of those were relaxed by a learned potential and then loosely by DFT, which in a few left the potential's cell as it was.", "In our tests the cohesive energies of 22 transition metals missed by 0.4 eV per atom on average, and a compound carries its elements' errors in proportion.", "The states at the Fermi level are averaged over about 0.1 eV.", "A label such as Cr1 counts that element's sites, in the structure's order.", "The formation energy is relative to antiferromagnetic bcc Cr, ferromagnetic fcc Co (lower in r²SCAN than its usual form) and fcc Ir.", "Our list of phases has no other structure of this formula, so none was compared.", "r²SCAN puts the magnetic metals Cr, Fe and Co too low in energy beside many of their compounds, so one that has been made can seem unstable, most of all where that element is among its competing phases. In our tests, the formation energies of CoSb, Co₂P, Zr₂Co, HfCo₂, FeGe, FeSi and Cr₃Si lay about 0.1 to 0.2 eV per atom above measured ones, but those of Pt's alloys with Cr or Fe (CrPt₃, FePt, FePt₃ and Fe₃Pt) lay about as far below.", "r²SCAN can give a metal moments that are too large, or that the real one lacks, and can choose the wrong order."], "values": {"formation_energy_eV_per_atom": -0.174, "energy_above_hull_meV_per_atom": 18, "cohesive_energy_eV_per_atom": 6.47, "band_gap_eV": 0.0, "states_at_fermi_level_per_eV_per_atom": 0.87, "unenhanced_sommerfeld_coefficient_mJ_per_K2_per_mol_of_atoms": 2.04, "density_g_per_cm3": 19.06, "volume_Å3_per_atom": 13.73, "magnetic_order": "ferrimagnetic", "kind_of_order_is_decided_in_this_method": true, "net_moment_μB_per_formula_unit": 1.61, "formation_energy_with_spin_orbit_eV_per_atom": -0.178, "band_gap_with_spin_orbit_eV": 0.0, "states_at_fermi_level_with_spin_orbit_per_eV_per_atom": 0.86, "dimensions_of_bonding": 3, "is_polar": false, "nearest_neighbours_Å": {"Co–Ir": 2.68, "Ir–Ir": 2.68, "Cr–Ir": 2.69}, "neighbours": {"Cr1 and Cr2": "12 Ir at 2.69 Å [cuboctahedron]", "Co": "12 Ir (8 at 2.68 and 4 at 2.69 Å) [cuboctahedron]", "Ir1, Ir3 and Ir4": "4 Cr at 2.69 Å and 8 Ir at 2.68 to 2.69 Å [cuboctahedron]", "Ir2": "8 Ir at 2.68 Å and 4 Co at 2.69 Å [cuboctahedron]", "Ir5": "8 Ir (4 at 2.68 and 4 at 2.69 Å), 2 Co at 2.68 Å and 2 Cr at 2.69 Å [cuboctahedron]"}, "shortest_distances_of_other_pairs_Å": {"Cr–Co": 3.79, "Cr–Cr": 3.8, "Co–Co": 3.8}, "lowest_mixture_of_other_formulas": [{"formula": "CrIr3", "space_group": "Pm-3m", "share_of_atoms": 0.562, "formation_energy_eV_per_atom": -0.249, "structure_is_from": "the Materials Project"}, {"formula": "CrIr7", "space_group": "Fm-3m", "share_of_atoms": 0.375, "formation_energy_eV_per_atom": -0.14, "structure_is_from": "Alexandria"}, {"formula": "Co", "share_of_atoms": 0.062}], "energy_above_that_mixture_meV_per_atom": 18}, "structure": {"cell": {"a": 3.8, "c": 15.207}, "sites": [["Cr", "1a", 0, 0, 0], ["Cr", "2g", 0, 0, 0.2505], ["Co", "1b", 0, 0, 0.5], ["Ir", "1c", 0.5, 0.5, 0], ["Ir", "1d", 0.5, 0.5, 0.5], ["Ir", "2h", 0.5, 0.5, 0.2506], ["Ir", "4i", 0, 0.5, 0.1253], ["Ir", "4i", 0, 0.5, 0.3753]], "relaxed_in": "r²SCAN", "before_relaxation": {"source": "a calculated one from the Alexandria database", "space_group": "P4/mmm", "cell": {"a": 3.816, "c": 15.269}, "sites": [["Cr", "1a", 0, 0, 0], ["Cr", "2g", 0, 0, 0.2527], ["Co", "1b", 0, 0, 0.5], ["Ir", "1c", 0.5, 0.5, 0], ["Ir", "1d", 0.5, 0.5, 0.5], ["Ir", "2h", 0.5, 0.5, 0.25], ["Ir", "4i", 0, 0.5, 0.125], ["Ir", "4i", 0, 0.5, 0.3742]]}}, "run_times": {"relaxation_and_ground_state": ["The learned potential PET-OMat, first guess at the structure, which DFT may not use (16 atoms): 9 s on 4 vCPUs (AMD EPYC).", "r²SCAN single point (16 atoms, 36 k-points, spin-polarised): 69 s on 4 vCPUs (Intel Xeon).", "r²SCAN single point (16 atoms, 256 k-points, spin-polarised, light settings): 55 s on 16 vCPUs (Intel Xeon).", "r²SCAN relaxation, 2 runs (16 atoms, 196 k-points, spin-polarised): 24 s (4 steps) and 34 s (5 steps) on 16 vCPUs (Intel Xeon).", "r²SCAN single point (16 atoms, 256 k-points, light settings): 25 s on 4 vCPUs (Intel Xeon).", "r²SCAN single point, 15 runs (spin-polarised): from 14 s (16 atoms, 256 k-points, light settings) to 89 s (16 atoms, 972 k-points) on 16 vCPUs, summing to 9.8 min.", "r²SCAN single point with band energies (16 atoms, 972 k-points, bands at 111 k-points, spin-polarised): 3.1 min on 16 vCPUs (Intel Xeon).", "r²SCAN single point with density of states (16 atoms, 98 k-points, 784-point k-mesh for the density of states, spin-polarised): 19 s on 16 vCPUs (AMD EPYC).", "r²SCAN+SOC single point with density of states (16 atoms, 98 k-points, 784-point k-mesh for the density of states): 2.1 min on 16 vCPUs (Intel Xeon).", "Together these used 4.7 vCPU-hours."]}}